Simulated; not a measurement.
{"formula": "Sr2MgRh3As4", "space_group": "P-4m2", "property": "electric field gradients and quadrupole couplings", "method": {"name": "r²SCAN", "program": "dft", "known_error": "In our tests on 74 crystals, 83 quadrupole couplings of various elements lay typically 10% from the measured ones, and within 25% four times in five, though small ones can be far off."}, "notes": ["The gradients are for atoms at rest. Vzz is the tensor's principal value of largest size. A coupling is the size of eQVzz/h, for the isotope's tabulated quadrupole moment Q (Stone, IAEA, INDC(NDS)-0833, 2021). A site's number counts its element's sites in the structure's order."], "structure": {"cell": {"a": 4.371, "c": 10.283}, "sites": [["Sr", "2g", 0, 0.5, 0.2616], ["Mg", "1a", 0, 0, 0], ["Rh", "1b", 0.5, 0.5, 0], ["Rh", "2g", 0, 0.5, 0.6093], ["As", "1c", 0.5, 0.5, 0.5], ["As", "1d", 0, 0, 0.5], ["As", "2g", 0, 0.5, 0.8556]], "relaxed_in": "r²SCAN", "starting_structure": "a calculated one from the Alexandria database"}, "values": {"sites": {"Sr": {"Vzz_1e21_V_per_m2": -1.26, "asymmetry": 0.52, "isotope": "87Sr", "quadrupole_coupling_size_MHz": 9.27, "highest_NQR_line_MHz": 1.51}, "Mg": {"Vzz_1e21_V_per_m2": 0.26, "asymmetry": 0.0, "isotope": "25Mg", "quadrupole_coupling_size_MHz": 1.23, "highest_NQR_line_MHz": 0.37}, "Rh1": {"Vzz_1e21_V_per_m2": null}, "Rh2": {"Vzz_1e21_V_per_m2": -4.85, "asymmetry": 0.63}, "As1": {"Vzz_1e21_V_per_m2": -9.16, "asymmetry": 0.0, "Vzz_axis": "along c", "isotope": "75As", "quadrupole_coupling_size_MHz": 68.8, "highest_NQR_line_MHz": 34.4}, "As2": {"Vzz_1e21_V_per_m2": -11.0, "asymmetry": 0.0, "Vzz_axis": "along c", "isotope": "75As", "quadrupole_coupling_size_MHz": 82.5, "highest_NQR_line_MHz": 41.3}, "As3": {"Vzz_1e21_V_per_m2": -7.4, "asymmetry": 0.18, "Vzz_axis": "at right angles to c", "isotope": "75As", "quadrupole_coupling_size_MHz": 55.6, "highest_NQR_line_MHz": 28.0}}}, "ground_state": {"method": "r²SCAN", "program": "dft", "energy_above_hull_meV_per_atom": 112, "magnetic_order": "none"}, "notes_on_the_results": {"notes": ["In 10²¹ V/m², Vzz comes out as −0.03 (asymmetry 0.00) at Rh1. That isn't given as a value, since it changes much with the k-points.", "By Löwdin's projections, As1's p orbital along the axis of Vzz holds 1.28 electrons, and the two across it 1.10 each on average; As2's p orbital along the axis of Vzz holds 1.28 electrons, and the two across it 1.08 each on average; As3's p orbital along the axis of Vzz holds 1.44 electrons, and the two across it 1.27 each on average. These counts move charge from anions to cations, so they compare only between sites with like neighbours, and to about 0.03 electron. In our tests such counts followed large changes of a gradient, but not always those of about 10%.", "At Sr, Mg and Rh2, a coarser mesh of k-points may change the gradient by up to a quarter, or by 0.04 × 10²¹ V/m² where it is small."]}, "run_times": {"this_property": ["r²SCAN single point with electric field gradients, 2 runs (10 atoms): 14 s (968 k-points) and 21 s (2,028 k-points) on 16 vCPUs (AMD EPYC).", "r²SCAN single point (10 atoms, 432 k-points): 46 s on 4 vCPUs (AMD EPYC).", "Together these used 12 vCPU-minutes."]}}